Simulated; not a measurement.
{"formula": "PtB", "space_group": "R-3m", "property": "relaxed structure and formation energy", "method": {"name": "r²SCAN", "program": "our DFT code", "known_error": "On alloys and other crystals with few anions or none in our tests, it missed measured formation enthalpies by 0.05 eV per atom and volumes by 1.5% on average. Its competing phases and elements may have used one too. Put on one zero, their energies agreed within 0.13 meV per atom in nine of ten, but about one magnetic run in fifty ended in another state."}, "notes": ["A learned potential took the relaxation's first steps, and DFT finished it. No distortion of lower symmetry was looked for, except any that an order of spins or orbitals brings, so the crystal may be unstable against one.", "The values with spin–orbit coupling rest on a further run, with no atom moved. All the others leave it out. In our tests on six compounds, our DFT code and VASP differed by 0.01 eV per atom on average in the coupling's effect on the formation energy.", "The hull is built from a list of measured and predicted phases of these elements, in the same method. Most of those were relaxed by a learned potential and then loosely by DFT, which in a few left the potential's cell as it was.", "In our tests the cohesive energies of 22 transition metals missed by 0.4 eV per atom on average, and a compound carries its elements' errors in proportion.", "The states at the Fermi level are averaged over about 0.1 eV.", "The formation energy is relative to fcc Pt and α-rhombohedral B."], "caution": "Some of these results are doubtful; see the notes after them.", "values": {"formation_energy_eV_per_atom": -0.201, "energy_above_hull_meV_per_atom": 13, "cohesive_energy_eV_per_atom": 6.14, "band_gap_eV": 0.0, "states_at_fermi_level_per_eV_per_atom": 0.19, "unenhanced_sommerfeld_coefficient_mJ_per_K2_per_mol_of_atoms": 0.44, "density_g_per_cm3": 14.69, "volume_Å3_per_atom": 11.64, "magnetic_order": "none", "formation_energy_with_spin_orbit_eV_per_atom": -0.188, "band_gap_with_spin_orbit_eV": 0.0, "states_at_fermi_level_with_spin_orbit_per_eV_per_atom": 0.16, "dimensions_of_bonding": 3, "is_polar": false, "nearest_neighbours_Å": {"B–B": 2.03, "Pt–B": 2.12}, "neighbours": {"Pt": "4 B (3 at 2.12 and 1 at 2.14 Å) and 3 Pt at 2.96 Å [PtB₄, all to one side, with angles of 57 and 93°]", "B": "3 B at 2.03 Å and 4 Pt (3 at 2.12 and 1 at 2.14 Å)"}, "lowest_mixture_of_other_formulas": [{"formula": "Pt2B", "space_group": "Pnnm", "share_of_atoms": 0.75, "formation_energy_eV_per_atom": -0.285, "structure_is_by_analogy": true}, {"formula": "B", "share_of_atoms": 0.25}], "energy_above_that_mixture_meV_per_atom": 13}, "measured": ["Measured on PtB (hexagonal, P63/mmc): density 17.25 g/cm³ (theoretical density).", "Measured on PtB (hexagonal, P63/mmc): density 17.25 g/cm³ (theoretical density from lattice).", "Measured on BPt (P63/mmc): volume 9.91 Å³/atom (diffraction)."], "structure": {"cell": {"a": 3.079, "c": 17.012}, "sites": [["Pt", "6c", 0, 0, 0.2363], ["B", "6c", 0, 0, 0.362]], "relaxed_in": "r²SCAN", "before_relaxation": {"source": "a calculated one from the Open Quantum Materials Database", "space_group": "R-3m", "cell": {"a": 3.086, "c": 17.113}, "sites": [["Pt", "6c", 0, 0, 0.2362], ["B", "6c", 0, 0, 0.3616]]}}, "notes_on_the_results": {"notes": ["Another structure of this formula, one from OQMD in space group P-3m1, lies 4 meV per atom below the crystal, which counts as a tie, and has nearly the same volume.", "Another structure of this formula, one from the Materials Project in space group P6_3/mmc, lies 233 meV per atom above the crystal.", "No lower state came from starting with parallel spins.", "It has no gap, as the valence and conduction bands overlap, by at least 0.64 eV.", "With spin–orbit coupling it has no gap, as the valence and conduction bands overlap by at least 0.46 eV. Without it there is none, as they overlap by at least 0.64 eV. The two overlaps come from different k-points, so a change in them needn't all be the coupling's."]}, "run_times": {"relaxation_and_ground_state": ["The learned potential PET-MAD, first guess at the structure, which DFT may not use (4 atoms): 15 s on 4 vCPUs (Intel Xeon).", "Our DFT code, r²SCAN single point, 4 runs (4 atoms): from 3 s (196 k-points, spin-polarised) to 7 s (722 k-points, spin-polarised, light settings) on 4 vCPUs (Intel Xeon 6975P-C), summing to 19 s.", "Our DFT code, r²SCAN relaxation, 2 runs (4 atoms): 6 s (864 k-points, 7 steps) and 21 s (5,324 k-points, 5 steps) on 4 vCPUs.", "Our DFT code, r²SCAN single point with band energies, 4 runs (4 atoms, 1,323 k-points): from 4 s (bands at 39 k-points) to 15 s (bands at 1,586 k-points) on 4 vCPUs, summing to 30 s.", "Our DFT code, r²SCAN single point with density of states (4 atoms, 3,200 k-points): 9 s on 4 vCPUs (Intel Xeon 6975P-C).", "Our DFT code, r²SCAN+SOC single point with density of states (4 atoms, 3,200 k-points): 18 s on 4 vCPUs (AMD EPYC 9R45).", "Our DFT code, r²SCAN+SOC single point with band energies (4 atoms, 3,200 k-points, bands at 12 k-points): 8 s on 16 vCPUs (Intel Xeon).", "Together these used 10 vCPU-minutes."]}}